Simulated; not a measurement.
{"formula": "LaGaO3", "space_group": "Pnma", "property": "point defect", "of": {"defect": "Ga vacancy"}, "method": {"name": "r²SCAN supercell at one k-point, searched from several starting structures in PBEsol, corrected for its size, and set against HSE06's band edges", "program": "VASP 6.6.1, with our DFT code for the band edges and the permittivity, and pydefect 0.10.1 for the correction", "known_error": "This sort of defect wasn't checked systematically, but donors' levels deeper than 0.1 eV were 0.4 eV from measured ones on average, and anion vacancies' 0.6 eV, and localised holes were up to 0.8 eV too deep; formation energies were 0.5 eV off for Schottky and Frenkel pairs, nearly all in halides, and a like calculation of neutral oxygen vacancies was 0.8 eV off."}, "notes": ["Charges from +3 to −3 were calculated, in a supercell of 80 atoms whose images lie 11.0 Å apart. There, at one mean-value k-point, away from Γ, VASP relaxed 58 defect structures with PBEsol, and then, with r²SCAN, the best at each charge that the defect held. A relaxation stops, often at its first step in the second functional, once it is predicted to gain under 4 meV more in the first or 8 meV in the second, and that gain is counted. One that runs out of steps may have up to 50 meV left. The size correction (after Kumagai and Oba) uses a static permittivity of 25 to 31 by axis.", "At a charge of −1 or above, the vacancy's holes can bond the anions around it in many ways. So further starting structures brought those anions together, or moved one towards the empty site. The most promising new structures, if any, were also relaxed in r²SCAN, and count where it finds them clearly lower. A still lower one isn't ruled out.", "The remaining notes are on the crystal's structure and ground state.", "The gap in r²SCAN is typically 20 to 30% too narrow, by our tests."], "caution": "Some of these results are doubtful; see the notes after them.", "structure": {"cell": {"a": 5.501, "b": 7.782, "c": 5.523}, "sites": [["La", "4c", 0.0203, 0.25, 0.4947], ["Ga", "4a", 0, 0, 0], ["O", "4c", -0.0086, 0.25, 0.9307], ["O", "8d", 0.2262, 0.5371, 0.7267]], "relaxed_in": "r²SCAN", "starting_structure": "a measured one from the Crystallography Open Database"}, "values": {"host_band_gap_eV": 5.42, "stable_charges": [1, -2, -3], "further_charges_may_be_stable": true, "transition_levels": [{"charges": "+1/-2", "above_valence_band_eV": 1.25, "below_conduction_band_eV": 4.17}, {"charges": "-2/-3", "above_valence_band_eV": 1.34, "below_conduction_band_eV": 4.07, "kind": "hole localised at the defect"}], "formation_energy_with_fermi_level_at_valence_band_top_eV": {"+1": 3.98, "-1": 6.58, "-2": 7.72, "-3": 9.06}, "formation_energy_with_fermi_level_in_mid_gap_eV": 0.94, "growth_for_these_energies": {"favours_the_defect": "most", "chemical_potentials_from_elements_at_0_K_eV": {"Ga": -3.86}, "in_equilibrium_with": ["O₂ gas at 1000 K and 1 bar", "solid La₄Ga₂O₉ from the Materials Project"]}, "opposite_growth": {"chemical_potentials_from_elements_at_0_K_eV": {"Ga": 0.0}, "in_equilibrium_with": ["elemental Ga"], "adds_to_formation_energy_eV": 3.86}, "unpaired_electrons": {"+1": 0, "-2": 1, "-3": 0}, "capture_of_a_carrier": {"charge_before": -2, "captures": "electron", "zero_phonon_line_eV": 4.07, "relaxation_energy_eV": 1.08, "mean_phonon_energy_meV": 48, "huang_rhys_factor": 22.4, "classical_barrier_to_nonradiative_capture_eV": 2.08, "emission_peak_if_radiative_eV": 2.99, "emission_width_at_300_K_eV": 0.63}}, "ground_state": {"method": "r²SCAN", "program": "our DFT code", "energy_above_hull_meV_per_atom": 0, "magnetic_order": "none"}, "notes_on_the_results": {"notes": ["Aligned by the mean electrostatic potential, HSE06's valence-band top lies 0.76 eV below r²SCAN's, and its conduction-band bottom 0.27 eV above r²SCAN's, whose gap is 4.38 eV with the supercell's settings. Unless it is said below, a deep level stays put while those edges move, so its depth changes by that edge's shift.", "The level (+1/−2) is where those two charges cross, but the charge 0 may be stable between them, since its hole might trap itself in so polar a crystal, and no distortion that would trap it was calculated. The charge of +1 may not be stable at all, since the state at a charge of 0 may lie lower. At the level (−2/−3) the hole is localised on a pair of O that were 2.73 Å apart. Its energy is taken from the orbital that it empties, in the distorted cell with that orbital filled, since r²SCAN would spread it out, and moves with the valence-band top from r²SCAN to HSE06.", "At a charge of −3, its 6 nearest O (at first 1.98 Å away) move about 0.15 Å outwards. At a charge of +1, one O atom nearby moves 1.5 Å towards the site, and then has 2 O at 1.44 to 1.49 Å. At a charge of −2 the defect has the localised hole. It is shared by two O, which close from 2.73 to 2.46 Å and hold 53% and 23% of its orbital.", "At a charge of −1 it or the atoms near it can rearrange, but the best such structure that was found misses being stable by 0.11 eV where it comes nearest: its 6 nearest O (at first 1.98 Å away) move by up to 0.2 Å outwards and 0.4 Å inwards, and two O have formed a bond of 1.50 Å.", "At a charge of −2 the defect can capture an electron from the conduction-band bottom, which frees 4.07 eV. The atoms then move, by 3.1 amu^½ Å in mass-weighted distance, and give 1.08 eV to phonons, so the emission peaks at 2.99 eV. Of that relaxation, 0.30 eV is the correction for the cell's size, mostly for the ions' polarisation beyond it. The motion and its forces are only those within the cell. By the forces that set off that motion, the phonons' mean energy is 48 meV, and so the Huang–Rhys factor is 22. That makes the band 0.54 eV wide at half its height in the cold, and 0.63 eV at 300 K. The two states' parabolas cross 2.1 eV up, which is the classical barrier to capture without light. Any error in HSE06's gap passes into these energies. Stiff modes rule the phonons' mean energy, so the Huang–Rhys factor is a lower bound. In our tests in GaN, this method's emission peaks were 0.15 to 0.9 eV too low.", "These further numbers aren't settled. States at a charge of +3 and 0 aren't counted, since this method can't put a further, loosely held hole on the same footing as the trapped first one. If they are counted, then by r²SCAN's own states, at +3, +2, +1, 0, −1, −2 and −3, without the trapped one, the metastable (0/−1) lies 0.36 eV above the valence-band top, (+3/+1) lies 0.85 eV above the valence-band top and (+1/−3) lies 1.27 eV above the valence-band top. A carrier in a wide orbital is counted from its band edge there, and moves with it from r²SCAN to HSE06. The energy of so spread a hole depends on the cell. At its one k-point, the perfect crystal's highest filled level lies 0.12 eV below the valence-band top.", "By this method a hole also traps itself in the perfect crystal, by 0.43 eV, so no more than the rest of its depth binds it to the defect.", "O₂ is taken as no richer than at 1000 K and 1 bar, and all else is at 0 K. With the Fermi level less than 2.40 eV below the conduction-band bottom its energy is below zero, so it would form until it had pushed the Fermi level back.", "Only the nearest neighbours are listed, so longer bonds may be left out. HSE06 often makes so wide a gap too narrow, by a few tenths of an eV or, in the widest, by over 2 eV, so levels may lie further from one edge or both than is given, and one just inside the true gap may be missed. The edges' error also passes into the formation energies of charged states, and of those with a shallow or localised carrier."]}, "run_times": {"this_property": ["Our DFT code, r²SCAN single point (20 atoms, 36 k-points): 8 s on 4 vCPUs (AMD EPYC).", "Our DFT code, HSE06 single point with band energies (20 atoms, 24 k-points, bands at 4 k-points): 86 s on 16 vCPUs (AMD EPYC).", "Our DFT code, r²SCAN single point with band energies (20 atoms, 72 k-points, bands at 4 k-points): 15 s on 4 vCPUs (AMD EPYC).", "Our DFT code, r²SCAN DFPT Γ-point phonons, permittivity and Born charges with their ground state (20 atoms, 36 k-points, further k-points of its own for the field's response): 46 s on 16 vCPUs (AMD EPYC).", "pydefect, finite-size charge corrections, 69 runs: 2 to 4 s each on 4 vCPUs, summing to 2.8 min.", "Its runs, timed or not, include those on the perfect crystal, and any on an element, but not those behind its hull of competing phases."]}}